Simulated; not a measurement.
{"material": "amorphous Ti₀.₈Be₀.₂O₁.₁N₀.₄₇ on GaN", "family": "amorphous insulators on GaN and silicon carbide", "design": {"channel": "GaN", "host": "Ti", "guest": "Be", "share": 0.2, "nitrogen": 0.3}, "what": "one cell of amorphous Ti₀.₈Be₀.₂O₁.₁N₀.₄₇", "formula": "Be9Ti35N20O49", "method": "Quenched from the melt with the learned potential PET-MAD, which also gave the vibrations, and relaxed with its cell in r²SCAN (our DFT code). The gap with vibrations is from one snapshot, so its difference from the gap at rest is noisy. A gap is at Γ. It passes over one filled level for every 20 anions, and up to as many empty ones that are spread over fewer than ten atoms. The optical permittivity is from r²SCAN in VASP.", "check_against_measurements": {"summary": "Barriers for holes were compared with 18 photoemission values from three groups, mostly of simple oxides on GaN. A change of insulator within one group's values was 0.63 eV off, against 1.03 eV for predicting no change, but among the metal oxides alone it was hardly better than predicting no change. Barriers for electrons failed the same check (1.6 eV off, no better than no change), and oxynitrides, the interface's own dipole and the other properties are unchecked.", "properties": {"barrier for holes": {"bar": "missed, with an error in a change of 0.63 eV, where 0.5 was allowed and predicting no change gives 1.03", "least_change_taken_as_resolved": "0.65 eV"}}, "failed": {"barrier for electrons": "an error in a change of 1.63 eV, against a bar of 0.50 and 1.60 for predicting no change"}}, "known_limit": "Against 12 measured cases on GaN and SiC, ten of this method's conduction edges were within about 0.8 eV, as often high as low. MgO's was about 3 eV too low, and that of an oxide of Al and Ti 1.5 eV too high. So a change in the barrier for electrons between insulators was no better than predicting none.", "caveats": ["By our own rule, a cell is partly crystallised if its cations' strongest Bragg peak is over half a perfect crystal's. Glassy ones have 0.15 to 0.4 of it, and some lie between.", "The hybrid's gaps of these glasses can miss those of real films by about 2 eV either way. Silica's is 9.9 eV against a measured 8.9 (Afanas'ev and Stesmans, 2000), and MgO's barriers on GaN are 2.3 eV for holes and 0.1 for electrons, against a measured 1.2 and 2.8 (Supardan and colleagues, 2019)."], "quench_ps": 14.4, "partly_crystallised": false, "gap_ev": {"r2scan": 2.362, "hse06": 3.238, "dielectric_dependent_pbe0": 3.276, "dielectric_dependent_pbe0_with_vibrations": 3.097}, "cations": {"Be": {"anions_around": 3.333, "median_bond_angstrom": 1.614}, "Ti": {"anions_around": 5.571, "median_bond_angstrom": 1.976}}, "largest_force_left_ev_angstrom": 0.048, "structure_from_learned_potential": {"lattice_angstrom": [[10.816, 0.0, 0.0], [0.0, 10.816, 0.0], [0.0, 0.0, 10.816]], "sites_fractional": [["O", 0.3605, 0.9957, 0.5534], ["O", 0.5876, 0.8152, 0.9049], ["Ti", 0.3066, 0.5402, 0.4087], ["Ti", 0.0183, 0.6936, 0.8084], ["Ti", 0.7195, 0.3568, 0.7736], ["O", 0.4895, 0.0581, 0.3456], ["N", 0.1873, 0.066, 0.1076], ["Ti", 0.293, 0.0688, 0.2391], ["Ti", 0.8031, 0.5854, 0.1347], ["N", 0.7474, 0.9759, 0.2902], ["Be", 0.9675, 0.4046, 0.8258], ["O", 0.9234, 0.0918, 0.9946], ["O", 0.8836, 0.5075, 0.2995], ["Ti", 0.4474, 0.2718, 0.8669], ["Ti", 0.2919, 0.3494, 0.607], ["Ti", 0.6534, 0.1295, 0.2864], ["Ti", 0.8803, 0.9779, 0.1634], ["O", 0.2925, 0.4299, 0.7704], ["Ti", 0.7422, 0.0978, 0.9602], ["O", 0.5575, 0.3394, 0.7505], ["N", 0.9003, 0.0623, 0.5184], ["O", 0.13, 0.0702, 0.5887], ["Ti", 0.7021, 0.682, 0.8327], ["Ti", 0.0082, 0.3968, 0.5686], ["O", 0.0424, 0.9444, 0.3803], ["N", 0.289, 0.2624, 0.9749], ["O", 0.277, 0.9106, 0.323], ["Be", 0.5199, 0.5615, 0.2158], ["O", 0.3662, 0.6455, 0.86], ["N", 0.7611, 0.7774, 0.472], ["O", 0.1911, 0.1684, 0.349], ["N", 0.9386, 0.3038, 0.4399], ["Ti", 0.8258, 0.6144, 0.4212], ["O", 0.9997, 0.5346, 0.8695], ["O", 0.3423, 0.9457, 0.8161], ["Ti", 0.3449, 0.3745, 0.1066], ["Ti", 0.6794, 0.3403, 0.104], ["N", 0.2322, 0.706, 0.423], ["O", 0.4082, 0.5696, 0.1238], ["O", 0.8543, 0.7321, 0.8012], ["N", 0.4773, 0.1206, 0.9232], ["O", 0.4184, 0.0089, 0.1178], ["Ti", 0.1822, 0.2758, 0.8361], ["Ti", 0.7731, 0.0807, 0.6524], ["O", 0.2877, 0.4236, 0.2854], ["O", 0.9409, 0.5609, 0.5472], ["N", 0.1712, 0.4789, 0.5114], ["O", 0.7344, 0.6859, 0.017], ["Ti", 0.2948, 0.6555, 0.0403], ["Ti", 0.0254, 0.1155, 0.3943], ["O", 0.5719, 0.8173, 0.1603], ["O", 0.0921, 0.7576, 0.9379], ["Ti", 0.6458, 0.8485, 0.5887], ["O", 0.6073, 0.0294, 0.5818], ["O", 0.7094, 0.5164, 0.8261], ["N", 0.5242, 0.802, 0.4484], ["O", 0.6018, 0.2309, 0.4374], ["Be", 0.4536, 0.8718, 0.1055], ["Ti", 0.6577, 0.827, 0.3164], ["O", 0.0212, 0.7985, 0.6214], ["Be", 0.6648, 0.8174, 0.0381], ["N", 0.6943, 0.5043, 0.4867], ["O", 0.4992, 0.3599, 0.0299], ["Ti", 0.0904, 0.6552, 0.5287], ["N", 0.9544, 0.1356, 0.2295], ["O", 0.7331, 0.278, 0.928], ["N", 0.0307, 0.3067, 0.9238], ["N", 0.4051, 0.5155, 0.568], ["O", 0.8409, 0.4147, 0.0868], ["O", 0.7577, 0.9371, 0.0424], ["O", 0.1823, 0.721, 0.1589], ["Ti", 0.9173, 0.3389, 0.2636], ["Ti", 0.4787, 0.1215, 0.4977], ["Ti", 0.4367, 0.803, 0.8261], ["Ti", 0.1315, 0.8103, 0.3021], ["N", 0.3377, 0.206, 0.7145], ["O", 0.3722, 0.807, 0.0097], ["Be", 0.2962, 0.2824, 0.337], ["Ti", 0.5503, 0.6039, 0.5165], ["O", 0.3639, 0.2643, 0.4726], ["Be", 0.9998, 0.1187, 0.8661], ["O", 0.9931, 0.727, 0.3952], ["Be", 0.9993, 0.0911, 0.6308], ["O", 0.9913, 0.8519, 0.1631], ["O", 0.7978, 0.9057, 0.6523], ["O", 0.3697, 0.2336, 0.2118], ["Be", 0.5108, 0.1049, 0.0648], ["Ti", 0.0575, 0.1872, 0.0868], ["O", 0.1216, 0.3057, 0.6621], ["Ti", 0.9148, 0.8768, 0.5104], ["O", 0.7564, 0.6941, 0.2632], ["N", 0.1551, 0.0988, 0.8497], ["Ti", 0.2988, 0.0691, 0.9622], ["O", 0.6395, 0.4986, 0.1684], ["O", 0.8955, 0.3867, 0.708], ["O", 0.212, 0.4972, 0.024], ["O", 0.9258, 0.1158, 0.7472], ["Ti", 0.3582, 0.8368, 0.4845], ["O", 0.148, 0.633, 0.7015], ["O", 0.3534, 0.7653, 0.6479], ["O", 0.6996, 0.0595, 0.8121], ["Ti", 0.0438, 0.4582, 0.0382], ["Ti", 0.7373, 0.3331, 0.4613], ["Be", 0.0479, 0.7413, 0.0788], ["N", 0.7431, 0.2901, 0.2756], ["N", 0.0683, 0.3425, 0.1658], ["O", 0.4813, 0.5821, 0.3523], ["Ti", 0.259, 0.0548, 0.6952], ["O", 0.7391, 0.2525, 0.6185], ["N", 0.59, 0.7152, 0.6861], ["N", 0.6416, 0.1533, 0.1141], ["O", 0.9724, 0.6128, 0.0974], ["Ti", 0.3127, 0.5919, 0.7065]]}, "structure_after_r2scan": {"lattice_angstrom": [[10.792, 0.227, 0.232], [0.227, 10.779, 0.238], [0.232, 0.238, 10.891]], "sites_fractional": [["O", 0.365, 0.9861, 0.5443], ["O", 0.5915, 0.8271, 0.927], ["Ti", 0.2976, 0.5317, 0.3997], ["Ti", 0.0213, 0.698, 0.8083], ["Ti", 0.7228, 0.3691, 0.773], ["O", 0.4843, 0.0703, 0.3461], ["N", 0.1959, 0.0662, 0.1114], ["Ti", 0.3002, 0.0684, 0.2405], ["Ti", 0.8056, 0.5838, 0.143], ["N", 0.7433, 0.9798, 0.2941], ["Be", 0.9584, 0.4124, 0.8326], ["O", 0.9352, 0.0915, 0.0011], ["O", 0.8797, 0.5022, 0.3007], ["Ti", 0.4467, 0.2955, 0.874], ["Ti", 0.2968, 0.3491, 0.601], ["Ti", 0.6414, 0.1305, 0.2879], ["Ti", 0.8819, 0.9856, 0.1676], ["O", 0.3051, 0.4127, 0.7668], ["Ti", 0.7541, 0.104, 0.9601], ["O", 0.5606, 0.3592, 0.7561], ["N", 0.9018, 0.0557, 0.5283], ["O", 0.1319, 0.0561, 0.5915], ["Ti", 0.7092, 0.6958, 0.8487], ["Ti", 0.0082, 0.3847, 0.5657], ["O", 0.0374, 0.9395, 0.3801], ["N", 0.2821, 0.2663, 0.9696], ["O", 0.2776, 0.9041, 0.3199], ["Be", 0.513, 0.5604, 0.1986], ["O", 0.3646, 0.6519, 0.86], ["N", 0.7597, 0.7747, 0.4766], ["O", 0.1928, 0.1648, 0.3525], ["N", 0.9386, 0.2953, 0.4395], ["Ti", 0.8258, 0.6128, 0.4235], ["O", 0.9881, 0.5415, 0.8707], ["O", 0.3568, 0.9485, 0.8106], ["Ti", 0.331, 0.3829, 0.1025], ["Ti", 0.6891, 0.3423, 0.106], ["N", 0.228, 0.6974, 0.418], ["O", 0.4011, 0.5693, 0.1151], ["O", 0.8597, 0.7509, 0.8138], ["N", 0.475, 0.1338, 0.9193], ["O", 0.4286, 0.0121, 0.114], ["Ti", 0.1742, 0.2809, 0.836], ["Ti", 0.766, 0.074, 0.6599], ["O", 0.2741, 0.4285, 0.2717], ["O", 0.9372, 0.5498, 0.5477], ["N", 0.1618, 0.4707, 0.4998], ["O", 0.7417, 0.6927, 0.0255], ["Ti", 0.2884, 0.664, 0.0328], ["Ti", 0.0265, 0.1116, 0.4], ["O", 0.5742, 0.8185, 0.1696], ["O", 0.0987, 0.7542, 0.936], ["Ti", 0.6341, 0.8509, 0.5923], ["O", 0.6028, 0.0303, 0.589], ["O", 0.7188, 0.53, 0.8253], ["N", 0.5231, 0.7869, 0.4511], ["O", 0.6018, 0.2266, 0.4465], ["Be", 0.4579, 0.8717, 0.1065], ["Ti", 0.6569, 0.8292, 0.3203], ["O", 0.0162, 0.787, 0.6217], ["Be", 0.672, 0.826, 0.0489], ["N", 0.6912, 0.4995, 0.4863], ["O", 0.4896, 0.367, 0.0218], ["Ti", 0.0863, 0.6431, 0.5279], ["N", 0.9575, 0.1372, 0.2332], ["O", 0.7454, 0.2871, 0.9266], ["N", 0.032, 0.3166, 0.9283], ["N", 0.3975, 0.5163, 0.5618], ["O", 0.8493, 0.4164, 0.0885], ["O", 0.764, 0.9439, 0.0471], ["O", 0.1761, 0.72, 0.1588], ["Ti", 0.918, 0.3311, 0.2624], ["Ti", 0.4656, 0.1341, 0.5116], ["Ti", 0.4512, 0.8064, 0.8392], ["Ti", 0.1293, 0.8071, 0.3008], ["N", 0.3647, 0.189, 0.6668], ["O", 0.3721, 0.8102, 0.0198], ["Be", 0.2895, 0.2847, 0.3268], ["Ti", 0.5381, 0.5934, 0.4877], ["O", 0.3637, 0.2873, 0.451], ["Be", 0.0105, 0.0891, 0.8683], ["O", 0.9908, 0.7214, 0.3963], ["Be", 0.9999, 0.0655, 0.6391], ["O", 0.9887, 0.854, 0.1645], ["O", 0.7864, 0.8989, 0.6514], ["O", 0.3632, 0.2358, 0.2029], ["Be", 0.5154, 0.1132, 0.0593], ["Ti", 0.0649, 0.1872, 0.0854], ["O", 0.132, 0.2993, 0.6602], ["Ti", 0.9092, 0.8701, 0.5118], ["O", 0.753, 0.691, 0.2703], ["N", 0.1646, 0.1014, 0.8473], ["Ti", 0.3104, 0.0759, 0.9605], ["O", 0.6374, 0.5007, 0.1555], ["O", 0.9017, 0.3797, 0.7145], ["O", 0.2092, 0.5041, 0.0183], ["O", 0.9291, 0.0833, 0.7595], ["Ti", 0.3528, 0.8322, 0.4771], ["O", 0.1488, 0.6141, 0.7], ["O", 0.3349, 0.7571, 0.6349], ["O", 0.6966, 0.0661, 0.8214], ["Ti", 0.0429, 0.462, 0.0382], ["Ti", 0.7343, 0.3263, 0.4631], ["Be", 0.0462, 0.743, 0.0797], ["N", 0.7392, 0.2902, 0.2739], ["N", 0.0727, 0.3415, 0.1644], ["O", 0.476, 0.5692, 0.3371], ["Ti", 0.2664, 0.0512, 0.6884], ["O", 0.7427, 0.2521, 0.6243], ["N", 0.5799, 0.7437, 0.7185], ["N", 0.6434, 0.16, 0.1106], ["O", 0.9721, 0.6167, 0.0999], ["Ti", 0.3164, 0.5975, 0.7087]]}, "run_times": ["r²SCAN and HSE06 on the channel's crystal in our DFT code (4 atoms): 11 s on 16 vCPUs (Intel Xeon).", "melt, quench and vibrations of the glass with PET-MAD, 6 runs (113 atoms): 1,085 to 2,674 s each on 4 vCPUs (AMD EPYC, Intel Xeon).", "r²SCAN relaxation of the glass in our DFT code, 6 runs (113 atoms): 223 to 890 s each on 16 vCPUs (AMD EPYC, Intel Xeon).", "levels of the glass in our DFT code, once with HSE06 and twice with dielectric-dependent PBE0, 6 runs (113 atoms): 370 to 786 s each on 16 vCPUs (AMD EPYC, Intel Xeon).", "melt and quench of the insulator on the channel with PET-MAD, 10 runs (294 atoms): 917 to 1,589 s each on 16 vCPUs (AMD EPYC, Intel Xeon).", "r²SCAN relaxation of the stack in our DFT code, 10 runs (384 atoms): 327 to 1,769 s each on 16 vCPUs (Intel Xeon)."]}